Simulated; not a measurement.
{"material": "amorphous SiO₂/largely crystalline HfO₂ with an oxide layer of 50% Lu and 50% Nb, at 3.6×10¹⁴ cations/cm²", "family": "thinner and thicker dipole layers between amorphous silica and largely crystalline hafnia", "design": {"dopant": "Lu", "codopant": "Nb", "share": 50, "cations": 4}, "added_cations_1e14_per_cm2": {"Lu": 1.81, "Nb": 1.81}, "method": "Learned potentials made this structure. NEP89 quenched the two films, and PET-MAD relaxed them, and then, with every mass set to 25 u, melted the middle of the stack at 5000 K, held it at 3200 K for 4.5 ps, cooled it to 1400 K in 9 ps and then to 100 K, and relaxed it. r²SCAN at 500 eV (PAW, Γ point, dipole correction) then relaxed it for up to 12 steps, towards 0.12 eV/Å. Atoms tagged 0 stayed where the potentials put them, and those tagged 2 moved as one body. The undoped stacks' and crystalline oxides' values were calculated beforehand in the DFT code, with the same PAW files. A threshold shift is the vacuum step of a blank, which is the same stack with a layer of HfO₂, less this stack's. The blank's layer has as many cations as this one. What HSE06 adds to the blank is taken from a blank with eight. No cell was tested for whether bonds still join the silica to the hafnia.", "check_against_measurements": "At this dose the method failed its check. With La, Al and Y, mean shifts from the blank were 0.165 V off, where predicting no shift gives 0.166, though the three came out in the measured order. From the stack with no layer, which wasn't the check's zero, they were 0.05 V off. The measured values were interpolated or scaled from other doses, and the other elements and quantities are unchecked at this one. No measured shift was compared for Lu. No measured shift was compared for Nb.", "limits": "There is no silicon channel, gate metal or fixed charge, and the layer was put at the interface by hand. The potentials have no explicit long-range electrostatics. PET-MAD's energies favour large dipoles more than r²SCAN's do, so it probably exaggerates differences between layers. The slab's free faces can set its gap. The melt's height is fixed by an assumed volume for each oxide, which the added thickness mostly repeats.", "note": "This is one small glass. Its step scatters from glass to glass by 0.6 to 1.2 V, depending on the layer, so only the mean of many is a prediction. A state's shares are as the DFT code divides it among the atoms, and another division would give other shares.", "zero_of_the_shifts": "The blank only adds HfO₂ to HfO₂, which should shift nothing, yet its vacuum step lies 0.21 ± 0.05 V from that of the stack with no layer, for an unknown cause. So the zero of these shifts is unsure by about that much, and those from the blank were mostly more negative than the measured ones. This layer's mean shift is negative from the blank and positive from the stack with no layer, so the calculation doesn't show which way it moves a threshold.", "threshold_shift_of_all_cells_V": {"mean": -0.045, "standard_error": 0.076, "cells": 127, "mean_from_the_stack_with_no_layer": 0.175}, "r2SCAN": {"vacuum_step_hafnia_less_silica_eV": -2.222, "slab_gap_eV": 3.388, "highest_filled_state_shares": {"O": 0.95, "Si": 0.03, "Hf": 0.01, "Nb": 0.0, "Lu": 0.0}, "lowest_empty_state_shares": {"O": 0.34, "Si": 0.0, "Hf": 0.1, "Nb": 0.56, "Lu": 0.0}, "threshold_shift_V": 0.651, "largest_force_left_eV_per_angstrom": 0.181, "dopants": {"Lu": {"effective_coordination_number": 5.98, "oxygen_bond_angstrom": 2.224, "share_of_its_oxygens_on_Si": 0.23, "share_of_its_oxygens_on_Hf": 1.0}, "Nb": {"effective_coordination_number": 5.27, "oxygen_bond_angstrom": 1.948, "share_of_its_oxygens_on_Si": 0.2, "share_of_its_oxygens_on_Hf": 0.8}}, "Si_O_Si_bridges": 42, "oxygens_on_one_Si": 12, "O_O_bonds": 0}, "structure_from_the_learned_potentials": {"cell_angstrom": [10.5, 10.5, 28.0], "elements": "O O O O O Si Si O O O O O O O Si O O Si O O O Si Si Si Si O O Si O O O Si O Si O O O O O O O Si O O O Si O Si O O Si Si O O Si O Si O O Si Si O O O Si O Si O O Si O Si Hf Hf Hf Hf Hf O O O O Hf O O Hf O Hf Hf Hf O O O O Hf O Hf O O O O O O O O O O O O O O O Hf Hf O Hf O Hf O O O Hf O Hf O O O O Hf O Hf O Hf Hf Hf O O O O O O O O O Hf Nb Lu O O Lu O O O Nb O O O", "tags": "111011110011111000011110100010110000011011011000010000010010110001100001212121212122212122111222111222212211211212212212111122111111212212212211111111111111", "positions_angstrom": [[2.091, 6.41, 14.845], [2.142, 7.499, 10.342], [2.066, 4.806, 10.13], [6.349, 4.383, 5.79], [6.997, 9.022, 9.315], [0.985, 6.797, 13.782], [2.444, 6.105, 11.055], [4.034, 5.981, 11.193], [3.03, 7.819, 6.142], [0.044, 4.913, 8.52], [0.433, 0.534, 9.545], [4.875, 9.963, 13.508], [8.253, 0.716, 10.352], [6.303, 4.794, 11.285], [0.927, 2.107, 12.621], [4.617, 9.996, 6.311], [5.6, 1.878, 5.796], [1.66, 4.864, 8.577], [2.139, 3.711, 7.544], [1.498, 6.124, 12.376], [5.966, 7.324, 12.102], [5.87, 3.266, 11.612], [2.455, 8.773, 9.444], [7.954, 4.515, 6.054], [5.638, 6.228, 10.974], [3.749, 8.804, 8.491], [10.024, 2.492, 7.476], [2.183, 3.877, 5.924], [5.246, 2.536, 10.312], [4.959, 3.397, 7.87], [6.517, 1.402, 16.727], [5.85, 5.714, 15.336], [3.728, 3.622, 5.494], [8.817, 10.15, 6.19], [9.662, 0.844, 5.459], [1.021, 2.878, 5.328], [1.15, 9.013, 8.489], [1.849, 1.873, 11.313], [6.177, 6.626, 9.458], [2.187, 6.271, 7.982], [0.923, 8.452, 13.68], [1.962, 0.922, 10.022], [5.723, 0.973, 8.269], [9.383, 8.858, 10.162], [2.63, 10.005, 10.463], [6.803, 7.678, 8.341], [1.872, 5.429, 5.515], [10.202, 9.527, 8.973], [5.679, 7.827, 7.172], [9.868, 2.164, 12.147], [5.149, 3.364, 6.242], [10.038, 2.383, 5.848], [9.385, 9.998, 7.692], [8.171, 4.303, 7.67], [5.798, 0.552, 6.687], [3.125, 1.604, 9.028], [9.48, 3.697, 8.418], [8.848, 3.365, 5.308], [1.005, 0.821, 13.665], [4.233, 8.568, 6.977], [7.947, 9.628, 10.509], [9.038, 3.164, 9.874], [7.244, 10.468, 6.307], [8.555, 5.945, 5.538], [9.135, 7.288, 6.257], [4.742, 3.146, 12.754], [4.695, 2.111, 8.887], [8.223, 7.359, 7.616], [0.26, 7.228, 6.435], [1.817, 6.752, 6.47], [8.934, 8.699, 5.456], [8.637, 2.134, 11.073], [0.987, 1.284, 22.256], [5.398, 5.12, 18.664], [3.581, 3.034, 21.171], [10.3, 8.199, 18.439], [8.83, 6.534, 21.148], [6.5, 6.7, 18.748], [2.465, 4.783, 20.875], [9.258, 6.537, 19.117], [7.71, 4.785, 20.863], [6.372, 8.714, 13.429], [4.952, 3.038, 22.644], [7.394, 10.028, 22.681], [6.246, 1.283, 22.267], [9.14, 10.012, 18.79], [3.582, 6.536, 21.168], [10.423, 4.869, 18.598], [8.828, 10.034, 21.147], [2.139, 3.032, 22.692], [9.104, 1.394, 17.001], [3.878, 8.395, 17.15], [6.367, 3.283, 18.534], [6.247, 4.784, 22.264], [10.196, 3.034, 22.623], [0.991, 4.782, 22.258], [7.581, 9.428, 12.065], [4.773, 5.357, 14.243], [3.845, 9.925, 19.13], [4.992, 1.29, 20.686], [4.992, 8.284, 20.684], [7.395, 6.534, 22.679], [2.137, 6.534, 22.684], [1.089, 6.45, 18.128], [7.711, 8.284, 20.86], [10.239, 1.288, 20.666], [3.863, 6.461, 19.042], [3.991, 0.884, 17.241], [10.239, 8.288, 20.668], [6.768, 7.051, 14.921], [6.639, 9.744, 15.336], [6.248, 8.282, 22.263], [3.441, 3.836, 14.106], [7.395, 3.035, 22.681], [0.991, 8.285, 22.255], [6.414, 9.914, 18.324], [3.58, 10.037, 21.167], [4.951, 10.037, 22.639], [1.112, 3.154, 18.357], [2.136, 10.035, 22.688], [8.649, 6.381, 15.757], [9.139, 3.048, 19.008], [10.427, 1.302, 18.505], [1.404, 1.03, 16.99], [10.198, 6.535, 22.622], [4.951, 6.536, 22.644], [8.826, 8.038, 16.918], [7.981, 10.179, 16.809], [7.151, 4.772, 15.717], [4.767, 0.403, 15.229], [4.995, 5.791, 16.739], [2.728, 2.655, 17.204], [8.828, 3.035, 21.148], [5.457, 1.373, 18.534], [2.463, 1.286, 20.873], [10.239, 4.782, 20.67], [7.311, 2.557, 11.922], [2.466, 8.288, 20.874], [4.989, 4.789, 20.685], [2.873, 10.073, 15.454], [10.195, 10.04, 22.621], [7.71, 1.284, 20.869], [2.769, 4.307, 16.207], [5.244, 8.274, 18.65], [0.887, 9.891, 14.866], [7.907, 3.153, 17.093], [1.153, 8.698, 16.728], [1.616, 3.341, 13.405], [2.776, 6.478, 16.775], [1.182, 9.918, 18.89], [3.949, 2.251, 15.183], [9.389, 4.865, 16.876], [2.562, 9.874, 17.55], [9.958, 6.415, 14.302], [9.641, 10.003, 15.378], [3.878, 2.953, 18.856]]}, "structure_after_r2SCAN": {"cell_angstrom": [10.5, 10.5, 28.0], "elements": "O O O O O Si Si O O O O O O O Si O O Si O O O Si Si Si Si O O Si O O O Si O Si O O O O O O O Si O O O Si O Si O O Si Si O O Si O Si O O Si Si O O O Si O Si O O Si O Si Hf Hf Hf Hf Hf O O O O Hf O O Hf O Hf Hf Hf O O O O Hf O Hf O O O O O O O O O O O O O O O Hf Hf O Hf O Hf O O O Hf O Hf O O O O Hf O Hf O Hf Hf Hf O O O O O O O O O Hf Nb Lu O O Lu O O O Nb O O O", "tags": "111011110011111000011110100010110000011011011000010000010010110001100001212121212122212122111222111222212211211212212212111122111111212212212211111111111111", "positions_angstrom": [[2.458, 5.855, 14.632], [2.2, 7.467, 10.338], [2.224, 4.739, 10.054], [6.349, 4.383, 5.79], [6.981, 8.989, 9.351], [1.344, 6.503, 13.68], [2.607, 6.046, 10.941], [4.185, 6.005, 11.103], [3.03, 7.819, 6.142], [0.044, 4.913, 8.52], [0.421, 0.526, 9.539], [5.24, 9.819, 13.412], [8.302, 0.653, 10.314], [6.363, 4.643, 11.197], [1.007, 2.002, 12.537], [4.617, 9.996, 6.311], [5.6, 1.878, 5.796], [1.66, 4.864, 8.577], [2.139, 3.711, 7.544], [1.681, 5.866, 12.244], [6.252, 7.146, 12.037], [5.9, 3.14, 11.576], [2.455, 8.761, 9.44], [7.954, 4.515, 6.054], [5.794, 6.115, 10.903], [3.749, 8.804, 8.491], [10.024, 2.492, 7.476], [2.183, 3.877, 5.924], [5.209, 2.443, 10.303], [4.959, 3.397, 7.87], [6.624, 1.358, 16.311], [6.209, 5.378, 15.107], [3.728, 3.622, 5.494], [8.817, 10.15, 6.19], [9.662, 0.844, 5.459], [1.021, 2.878, 5.328], [1.15, 9.013, 8.489], [1.872, 1.941, 11.182], [6.272, 6.539, 9.395], [2.187, 6.271, 7.982], [1.49, 8.14, 13.606], [1.969, 0.912, 9.946], [5.723, 0.973, 8.269], [9.408, 8.778, 10.12], [2.608, 10.003, 10.46], [6.803, 7.678, 8.341], [1.872, 5.429, 5.515], [10.202, 9.527, 8.973], [5.679, 7.827, 7.172], [9.917, 2.049, 12.149], [5.149, 3.364, 6.242], [10.038, 2.383, 5.848], [9.385, 9.998, 7.692], [8.171, 4.303, 7.67], [5.798, 0.552, 6.687], [3.117, 1.556, 8.93], [9.48, 3.697, 8.418], [8.848, 3.365, 5.308], [1.233, 0.589, 13.406], [4.233, 8.568, 6.977], [8.0, 9.569, 10.492], [9.076, 3.132, 9.882], [7.244, 10.468, 6.307], [8.555, 5.945, 5.538], [9.135, 7.288, 6.257], [4.786, 3.002, 12.727], [4.678, 2.094, 8.854], [8.223, 7.359, 7.616], [0.26, 7.228, 6.435], [1.817, 6.752, 6.47], [8.934, 8.699, 5.456], [8.691, 2.059, 11.048], [1.506, 0.888, 21.998], [5.907, 4.771, 18.416], [4.101, 2.638, 20.913], [10.834, 7.763, 18.236], [9.349, 6.138, 20.89], [7.0, 6.364, 18.379], [2.984, 4.386, 20.617], [9.728, 6.128, 18.864], [8.229, 4.389, 20.605], [6.659, 8.506, 13.383], [5.471, 2.642, 22.386], [7.914, 9.632, 22.423], [6.766, 0.886, 22.009], [9.632, 9.575, 18.586], [4.102, 6.14, 20.91], [10.86, 4.442, 18.338], [9.347, 9.638, 20.889], [2.658, 2.635, 22.434], [9.381, 0.955, 16.812], [4.419, 8.039, 16.857], [6.904, 2.953, 18.318], [6.766, 4.388, 22.006], [10.716, 2.637, 22.365], [1.51, 4.385, 22.0], [7.794, 9.348, 12.069], [5.053, 5.158, 14.064], [4.296, 9.476, 18.875], [5.511, 0.894, 20.428], [5.511, 7.888, 20.426], [7.915, 6.138, 22.421], [2.656, 6.138, 22.426], [1.574, 6.012, 18.007], [8.23, 7.887, 20.602], [10.758, 0.891, 20.408], [4.381, 6.128, 18.798], [4.38, 0.528, 17.06], [10.759, 7.892, 20.41], [7.116, 6.755, 14.83], [7.117, 9.481, 15.208], [6.767, 7.885, 22.005], [3.5, 3.779, 14.069], [7.914, 2.639, 22.423], [1.51, 7.889, 21.997], [6.874, 9.66, 18.033], [4.099, 9.641, 20.909], [5.47, 9.641, 22.381], [1.532, 2.703, 18.198], [2.655, 9.638, 22.43], [8.993, 6.012, 15.568], [9.588, 2.658, 18.742], [10.824, 0.904, 18.252], [1.766, 0.625, 16.723], [10.717, 6.139, 22.364], [5.47, 6.139, 22.386], [9.299, 7.636, 16.736], [8.533, 9.626, 16.596], [7.523, 4.411, 15.388], [5.151, 0.373, 15.06], [5.389, 5.317, 16.53], [3.117, 2.287, 17.018], [9.347, 2.638, 20.89], [5.934, 1.109, 18.249], [2.983, 0.89, 20.615], [10.758, 4.386, 20.412], [7.347, 2.436, 11.9], [2.985, 7.891, 20.616], [5.509, 4.392, 20.427], [3.282, 9.786, 15.253], [10.714, 9.644, 22.363], [8.23, 0.887, 20.611], [3.056, 4.028, 16.187], [5.746, 7.95, 18.373], [1.396, 9.704, 14.627], [8.309, 2.787, 16.747], [1.75, 8.151, 16.585], [1.662, 3.161, 13.448], [3.204, 6.176, 16.626], [1.657, 9.562, 18.662], [4.007, 2.028, 15.028], [9.785, 4.488, 16.622], [3.025, 9.469, 17.323], [10.313, 6.205, 14.178], [10.21, 9.589, 15.292], [4.372, 2.595, 18.614]]}, "run_times": ["melt and quench of 2 cells with the learned potential PET-MAD, 64 runs (156 atoms): 2,317 to 8,830 s each on 4 vCPUs (AMD EPYC, Intel Xeon).", "r²SCAN relaxation, 128 runs (156 atoms): 82 to 700 s each on 16 vCPUs (AMD EPYC, Intel Xeon).", "HSE06 single point, 4 runs (156 atoms): 394 to 645 s each on 16 vCPUs (AMD EPYC, Intel Xeon)."]}